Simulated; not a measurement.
{"material": "amorphous SiO₂/largely crystalline HfO₂ with an oxide layer of 50% Gd and 50% Nb", "family": "dipole layers between amorphous silica and largely crystalline hafnia", "design": {"dopant": "Nb", "codopant": "Gd", "share": 50}, "added_cations_1e14_per_cm2": {"Gd": 3.63, "Nb": 3.63}, "method": "Learned potentials made this structure. NEP89 quenched the two films, and PET-MAD relaxed them, and then, with every mass set to 25 u, melted the middle of the stack at 5000 K, held it at 3200 K for 4.5 ps, cooled it to 1400 K in 9 ps and then to 100 K, and relaxed it. r²SCAN in VASP at 420 eV (PAW, Γ point, dipole correction) then relaxed it for up to 12 steps, towards 0.12 eV/Å. Atoms tagged 0 stayed where the potentials put them, and those tagged 2 moved as one body. A threshold shift is the vacuum step of a blank, which is the same stack with a layer of HfO₂, less this stack's. The learned potential is poor for open 4f shells, so it melted Y in place of Gd, and only the DFT relaxation tells the two apart. There Gd is trivalent, with its 4f electrons held in the core, so their levels are left out of the gap. Our DFT code has no PAW file of Eu, Gd or Yb with 4f in the core, so VASP calculated these cells. The undoped ones are our DFT code's.", "check_against_measurements": "This method missed its check: for six elements, differences between mean shifts were 0.32 V off, where 0.25 was allowed and predicting no change gives 0.44. That supports a large change's direction, and not its size. The other quantities are unchecked. Measured with Gd alone, in other stacks: about −0.35 V from a cap of unknown dose, though +0.11 V without the gate's silicon overlayer (Caraveo-Frescas et al., Applied Physics Letters, 2012). No measured shift was compared for Nb.", "limits": "There is no silicon channel, gate metal or fixed charge, and the layer was put at the interface by hand. The potentials have no explicit long-range electrostatics. PET-MAD's energies favour large dipoles more than r²SCAN's do, so it probably exaggerates differences between layers. The slab's free faces can set its gap. The melt's height is fixed by an assumed volume for each oxide, which the added thickness mostly repeats.", "note": "This is one small glass. Its step scatters from glass to glass by 0.6 to 1.2 V, depending on the layer, so only the mean of many is a prediction. A state's shares are of its weight inside VASP's PAW spheres, and another division would give other shares.", "zero_of_the_shifts": "The blank only adds HfO₂ to HfO₂, which should shift nothing, yet its vacuum step lies 0.26 ± 0.05 V from that of the stack with no layer, for an unknown cause. So the zero of these shifts is unsure by about that much, and those from the blank were mostly more negative than the measured ones. This layer's mean shift is negative from the blank and positive from the stack with no layer, so the calculation doesn't show which way it moves a threshold.", "threshold_shift_of_all_cells_V": {"mean": -0.213, "standard_error": 0.074, "cells": 127, "mean_from_the_stack_with_no_layer": 0.05}, "r2SCAN": {"vacuum_step_hafnia_less_silica_eV": -3.699, "slab_gap_eV": 2.091, "highest_filled_state_shares": {"O": 0.92, "Si": 0.0, "Hf": 0.0, "Gd": 0.08, "Nb": 0.0}, "lowest_empty_state_shares": {"O": 0.16, "Si": 0.0, "Hf": 0.06, "Gd": 0.03, "Nb": 0.75}, "threshold_shift_V": 2.019, "largest_force_left_eV_per_angstrom": 0.209, "dopants": {"Gd": {"effective_coordination_number": 4.82, "oxygen_bond_angstrom": 2.253, "share_of_its_oxygens_on_Si": 0.41, "share_of_its_oxygens_on_Hf": 0.41}, "Nb": {"effective_coordination_number": 4.22, "oxygen_bond_angstrom": 1.912, "share_of_its_oxygens_on_Si": 0.31, "share_of_its_oxygens_on_Hf": 0.38}}, "Si_O_Si_bridges": 41, "oxygens_on_one_Si": 14, "O_O_bonds": 0}, "structure_from_the_learned_potentials": {"cell_angstrom": [10.5, 10.5, 30.0], "elements": "O O Si O O Si O Si Si O O O Si O O O O O O O O O O Si O O O O O Si Si O Si Si O O O O Si O O O O Si Si O Si Si Si O O Si Si O Si O O O Si O O O Si O Si O O Si O O O Si O O Hf O O O Hf O Hf O O O O O O Hf O O Hf O O O O O Hf O Hf O Hf O Hf O Hf Hf O Hf Hf Hf O Hf O O Hf O O Hf O Hf O Hf O O O O O O O O Hf Hf O Hf O O O O Hf O Hf O O O Gd Gd Gd O O O O Nb O O Gd O Nb O Nb Nb O O O O O O O O", "tags": "101110010000011110111100011001100101111000100010100000101101001000011010121221211211122112111121122211222212222121212122112212211112111222211212111111111111111111111111", "positions_angstrom": [[7.112, 8.324, 11.745], [4.267, 9.809, 8.946], [3.639, 1.564, 11.74], [10.25, 4.388, 14.39], [3.373, 1.362, 13.36], [1.011, 0.326, 6.899], [6.202, 9.382, 7.026], [6.326, 1.627, 12.796], [4.406, 6.244, 7.368], [1.91, 1.123, 5.798], [3.037, 5.492, 7.758], [6.726, 3.792, 5.338], [10.164, 8.204, 6.786], [0.972, 6.329, 10.23], [5.964, 3.117, 13.378], [5.211, 1.088, 11.735], [10.08, 1.295, 11.595], [7.624, 4.59, 7.756], [2.377, 8.5, 9.974], [9.573, 1.396, 14.264], [1.375, 6.478, 14.325], [2.789, 0.59, 10.698], [8.337, 10.475, 8.017], [10.288, 6.881, 9.328], [7.386, 8.302, 9.065], [1.871, 4.026, 9.52], [8.472, 10.16, 10.505], [5.408, 3.419, 7.62], [9.9, 5.67, 8.322], [3.045, 7.657, 11.188], [5.746, 7.797, 12.46], [10.489, 1.35, 7.604], [3.357, 1.663, 6.324], [1.843, 5.063, 10.757], [8.288, 2.269, 6.685], [1.166, 4.652, 12.182], [3.208, 5.978, 11.076], [2.217, 3.957, 20.238], [8.079, 8.579, 10.508], [9.252, 4.658, 5.834], [2.946, 2.609, 7.605], [0.332, 9.541, 6.173], [4.53, 8.174, 11.416], [2.288, 4.052, 7.934], [7.985, 3.82, 6.366], [8.599, 2.178, 9.32], [8.667, 1.25, 10.749], [4.647, 9.438, 7.405], [2.77, 10.0, 9.488], [0.233, 6.815, 6.151], [1.908, 10.267, 8.123], [6.268, 4.406, 8.609], [8.918, 1.454, 7.923], [4.84, 5.424, 6.002], [0.499, 5.437, 13.45], [10.433, 8.205, 8.4], [9.936, 6.629, 12.93], [6.378, 3.973, 10.112], [7.622, 9.087, 7.68], [9.269, 7.465, 10.47], [4.16, 0.255, 6.552], [5.475, 5.844, 8.576], [10.158, 0.521, 13.037], [4.175, 7.852, 7.158], [10.364, 5.351, 6.79], [8.543, 8.26, 6.627], [1.026, 4.237, 6.933], [2.261, 0.917, 14.412], [5.792, 6.229, 12.698], [4.233, 2.712, 5.408], [7.63, 1.782, 11.849], [5.255, 3.833, 6.023], [7.474, 4.141, 20.386], [6.631, 0.684, 24.601], [8.647, 2.451, 20.783], [6.634, 4.183, 24.611], [1.38, 0.682, 24.602], [9.686, 0.62, 21.09], [2.675, 9.424, 24.233], [10.041, 2.412, 19.302], [8.531, 5.988, 20.851], [9.401, 2.432, 22.842], [9.466, 9.425, 19.028], [6.559, 0.851, 14.222], [4.611, 0.625, 21.056], [9.072, 7.684, 24.654], [6.679, 5.93, 22.65], [3.376, 2.431, 20.826], [4.737, 4.22, 21.022], [6.676, 9.434, 22.644], [3.393, 5.798, 20.356], [6.471, 2.504, 17.9], [2.055, 1.008, 20.405], [3.771, 10.01, 18.824], [6.68, 2.44, 22.648], [8.3, 3.514, 15.959], [5.874, 3.982, 19.14], [1.428, 5.928, 22.65], [2.678, 2.428, 24.236], [6.632, 7.685, 24.603], [7.882, 9.532, 20.342], [7.274, 1.137, 20.153], [7.927, 9.43, 24.228], [4.148, 9.426, 22.842], [0.014, 0.682, 23.128], [7.928, 2.43, 24.232], [5.221, 4.749, 15.959], [7.928, 5.931, 24.235], [2.676, 5.926, 24.237], [0.013, 7.681, 23.129], [3.821, 7.678, 24.66], [10.223, 2.822, 15.542], [3.826, 4.176, 24.662], [8.37, 9.916, 16.232], [5.262, 7.678, 23.132], [1.7, 6.151, 19.272], [4.15, 5.928, 22.849], [0.368, 0.469, 19.421], [1.38, 7.678, 24.605], [0.017, 4.181, 23.132], [3.836, 7.695, 20.899], [3.16, 9.598, 20.753], [9.072, 0.678, 24.653], [9.399, 9.432, 22.836], [0.162, 4.112, 17.239], [3.82, 0.673, 24.655], [1.43, 2.438, 22.648], [9.523, 5.777, 19.064], [9.977, 4.22, 21.092], [10.128, 7.393, 21.01], [5.609, 0.766, 18.714], [5.267, 4.18, 23.136], [4.557, 5.604, 18.754], [0.473, 4.294, 19.196], [6.555, 9.508, 18.982], [4.153, 2.43, 22.848], [1.426, 9.429, 22.646], [9.076, 4.179, 24.656], [5.262, 0.678, 23.13], [7.477, 7.594, 20.644], [0.359, 7.62, 19.117], [1.383, 4.18, 24.61], [1.378, 9.175, 19.946], [9.4, 5.931, 22.846], [6.38, 9.447, 15.42], [8.851, 5.542, 16.81], [6.368, 2.706, 15.591], [9.651, 9.452, 12.897], [9.858, 7.551, 17.3], [1.207, 0.15, 13.431], [3.481, 3.12, 11.435], [9.996, 9.396, 16.714], [5.485, 8.597, 13.813], [5.199, 0.266, 16.803], [5.178, 4.465, 11.774], [6.96, 5.358, 18.013], [0.497, 8.123, 13.426], [4.578, 7.951, 16.669], [3.379, 9.364, 17.028], [5.643, 6.231, 16.862], [7.093, 6.983, 16.026], [0.343, 0.489, 17.392], [1.586, 2.111, 15.236], [1.83, 8.554, 17.54], [0.38, 8.874, 15.182], [4.373, 2.46, 19.15], [2.854, 10.304, 15.486], [2.045, 8.116, 12.403]]}, "structure_after_r2SCAN": {"cell_angstrom": [10.5, 10.5, 30.0], "elements": "O O Si O O Si O Si Si O O O Si O O O O O O O O O O Si O O O O O Si Si O Si Si O O O O Si O O O O Si Si O Si Si Si O O Si Si O Si O O O Si O O O Si O Si O O Si O O O Si O O Hf O O O Hf O Hf O O O O O O Hf O O Hf O O O O O Hf O Hf O Hf O Hf O Hf Hf O Hf Hf Hf O Hf O O Hf O O Hf O Hf O Hf O O O O O O O O Hf Hf O Hf O O O O Hf O Hf O O O Gd Gd Gd O O O O Nb O O Gd O Nb O Nb Nb O O O O O O O O", "tags": "101110010000011110111100011001100101111000100010100000101101001000011010121221211211122112111121122211222212222121212122112212211112111222211212111111111111111111111111", "positions_angstrom": [[7.091, 8.275, 11.741], [4.267, 9.809, 8.946], [3.605, 1.423, 11.723], [10.198, 4.266, 14.461], [3.393, 1.204, 13.364], [1.011, 0.326, 6.899], [6.202, 9.382, 7.026], [6.291, 1.488, 12.732], [4.406, 6.244, 7.368], [1.91, 1.123, 5.798], [3.037, 5.492, 7.758], [6.726, 3.792, 5.338], [10.164, 8.204, 6.786], [0.928, 6.277, 10.273], [5.9, 2.953, 13.37], [5.182, 0.956, 11.671], [10.056, 1.261, 11.577], [7.624, 4.59, 7.756], [2.392, 8.378, 9.868], [9.529, 1.246, 14.233], [1.384, 6.32, 14.183], [2.73, 0.432, 10.737], [8.337, 10.475, 8.017], [10.288, 6.881, 9.328], [7.386, 8.302, 9.065], [1.84, 3.973, 9.506], [8.427, 10.152, 10.513], [5.408, 3.419, 7.62], [9.9, 5.67, 8.322], [3.028, 7.535, 11.099], [5.714, 7.686, 12.38], [10.489, 1.35, 7.604], [3.357, 1.663, 6.324], [1.764, 4.968, 10.758], [8.288, 2.269, 6.685], [1.054, 4.482, 12.145], [3.143, 5.851, 11.099], [2.049, 3.676, 20.175], [8.064, 8.57, 10.508], [9.252, 4.658, 5.834], [2.946, 2.609, 7.605], [0.332, 9.541, 6.173], [4.54, 7.99, 11.276], [2.288, 4.052, 7.934], [7.985, 3.82, 6.366], [8.599, 2.178, 9.32], [8.645, 1.241, 10.722], [4.647, 9.438, 7.405], [2.756, 9.918, 9.462], [0.233, 6.815, 6.151], [1.908, 10.267, 8.123], [6.268, 4.406, 8.609], [8.918, 1.454, 7.923], [4.84, 5.424, 6.002], [0.422, 5.266, 13.428], [10.433, 8.205, 8.4], [9.821, 6.428, 12.929], [6.362, 3.917, 10.101], [7.622, 9.087, 7.68], [9.296, 7.496, 10.49], [4.16, 0.255, 6.552], [5.475, 5.844, 8.576], [10.123, 0.418, 12.973], [4.175, 7.852, 7.158], [10.364, 5.351, 6.79], [8.543, 8.26, 6.627], [1.026, 4.237, 6.933], [2.227, 0.778, 14.357], [5.824, 6.136, 12.705], [4.233, 2.712, 5.408], [7.599, 1.746, 11.83], [5.255, 3.833, 6.023], [7.281, 3.844, 20.348], [6.32, 0.394, 24.528], [8.461, 2.162, 20.693], [6.323, 3.893, 24.538], [1.069, 0.392, 24.529], [9.507, 0.342, 21.031], [2.364, 9.134, 24.16], [9.866, 2.142, 19.268], [8.326, 5.708, 20.743], [9.09, 2.142, 22.769], [9.333, 9.166, 18.962], [6.512, 0.653, 14.134], [4.414, 0.348, 21.008], [8.761, 7.394, 24.581], [6.368, 5.64, 22.576], [3.208, 2.144, 20.721], [4.536, 3.934, 20.954], [6.365, 9.144, 22.571], [3.224, 5.512, 20.268], [6.38, 2.214, 17.923], [1.895, 0.722, 20.335], [3.67, 9.72, 18.795], [6.369, 2.15, 22.574], [8.254, 3.222, 15.992], [5.716, 3.704, 19.072], [1.117, 5.638, 22.576], [2.367, 2.138, 24.162], [6.321, 7.395, 24.53], [7.751, 9.246, 20.254], [7.101, 0.806, 20.154], [7.616, 9.14, 24.155], [3.837, 9.136, 22.769], [-0.297, 0.392, 23.055], [7.617, 2.14, 24.159], [5.074, 4.448, 15.897], [7.617, 5.641, 24.162], [2.365, 5.636, 24.164], [-0.298, 7.391, 23.056], [3.51, 7.388, 24.587], [10.195, 2.629, 15.516], [3.515, 3.886, 24.588], [8.326, 9.654, 16.075], [4.951, 7.388, 23.059], [1.52, 5.894, 19.254], [3.839, 5.638, 22.776], [0.208, 0.206, 19.366], [1.068, 7.388, 24.532], [-0.294, 3.891, 23.059], [3.687, 7.403, 20.853], [2.989, 9.306, 20.656], [8.761, 0.388, 24.58], [9.088, 9.142, 22.763], [0.097, 3.849, 17.24], [3.509, 0.383, 24.582], [1.119, 2.148, 22.575], [9.357, 5.516, 18.993], [9.756, 3.951, 21.035], [9.899, 7.123, 20.946], [5.482, 0.485, 18.672], [4.956, 3.89, 23.063], [4.373, 5.313, 18.691], [0.306, 4.04, 19.165], [6.46, 9.235, 18.865], [3.841, 2.14, 22.775], [1.115, 9.139, 22.573], [8.764, 3.889, 24.582], [4.95, 0.388, 23.057], [7.293, 7.324, 20.593], [0.18, 7.36, 19.064], [1.072, 3.89, 24.537], [1.214, 8.891, 19.896], [9.089, 5.641, 22.772], [6.276, 9.231, 15.333], [8.717, 5.307, 16.697], [6.295, 2.449, 15.54], [9.61, 9.357, 12.814], [9.771, 7.294, 17.222], [1.17, 0.07, 13.356], [3.425, 2.977, 11.443], [9.966, 9.158, 16.607], [5.311, 8.505, 13.697], [5.061, 0.023, 16.768], [5.138, 4.366, 11.762], [6.8, 5.082, 17.985], [0.434, 7.955, 13.261], [4.386, 7.674, 16.58], [3.239, 9.135, 16.948], [5.46, 5.962, 16.799], [6.942, 6.735, 15.984], [0.243, 0.295, 17.366], [1.553, 1.957, 15.216], [1.646, 8.357, 17.49], [0.365, 8.686, 15.06], [4.23, 2.168, 19.078], [2.753, 10.116, 15.415], [2.045, 8.063, 12.311]]}, "run_times": ["melt and quench of 2 cells with the learned potential PET-MAD, 64 runs (168 atoms): 2,176 to 6,065 s each on 4 vCPUs (AMD EPYC, Intel Xeon).", "r²SCAN relaxation in VASP, 128 runs (168 atoms): 936 to 8,833 s each on 16 vCPUs (AMD EPYC, Intel Xeon).", "HSE06 single point in VASP, 4 runs (168 atoms): 1,689 to 2,091 s each on 16 vCPUs (AMD EPYC)."]}